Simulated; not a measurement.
{"formula": "CaCu6Au6", "space_group": "Immm", "property": "relaxed structure and formation energy", "method": {"name": "r²SCAN", "program": "dft", "known_error": "On alloys and other crystals with few anions or none in our tests, it missed measured formation enthalpies by 0.05 eV per atom and volumes by 1.5% on average. Its competing phases and elements may have used any of our builds. Put on one zero, their energies agreed within 0.13 meV per atom in nine of ten, but about one magnetic run in fifty ended in another state."}, "notes": ["A learned potential took the relaxation's first steps, and DFT finished it. No distortion of lower symmetry was looked for, except any that an order of spins or orbitals brings, so the crystal may be unstable against one.", "The values with spin–orbit coupling rest on a further run, with no atom moved. All the others leave it out.", "The hull is built from a list of measured and predicted phases of these elements, in the same method. Most of those were relaxed by a learned potential and then loosely by DFT, which in a few left the potential's cell as it was.", "In our tests the cohesive energies of 22 transition metals missed by 0.4 eV per atom on average, and a compound carries its elements' errors in proportion.", "The states at the Fermi level are averaged over about 0.1 eV.", "A label such as Cu1 counts that element's sites, in the structure's order.", "The formation energy is relative to fcc Ca, fcc Cu and fcc Au.", "Our list of phases has no other structure of this formula, so none was compared."], "structure": {"cell": {"a": 5.145, "b": 8.851, "c": 8.896}, "sites": [["Ca", "2a", 0, 0, 0], ["Cu", "4j", 0.5, 0, 0.2379], ["Cu", "8k", 0.25, 0.25, 0.25], ["Au", "4g", 0, 0.3417, 0], ["Au", "4h", 0, 0.3143, 0.5], ["Au", "4i", 0, 0, 0.3366]], "relaxed_in": "r²SCAN", "before_relaxation": {"source": "a calculated one from the Alexandria database", "space_group": "Immm", "cell": {"a": 5.169, "b": 8.979, "c": 9.059}, "sites": [["Ca", "2a", 0, 0, 0], ["Cu", "4j", 0.5, 0, 0.2362], ["Cu", "8k", 0.25, 0.25, 0.25], ["Au", "4g", 0, 0.3424, 0], ["Au", "4h", 0, 0.313, 0.5], ["Au", "4i", 0, 0, 0.3379]]}}, "values": {"formation_energy_eV_per_atom": -0.225, "energy_above_hull_meV_per_atom": 3, "cohesive_energy_eV_per_atom": 3.76, "band_gap_eV": 0.0, "states_at_fermi_level_per_eV_per_atom": 0.28, "unenhanced_sommerfeld_coefficient_mJ_per_K2_per_mol_of_atoms": 0.66, "density_g_per_cm3": 13.14, "volume_Å3_per_atom": 15.58, "magnetic_order": "none", "formation_energy_with_spin_orbit_eV_per_atom": -0.227, "band_gap_with_spin_orbit_eV": 0.0, "states_at_fermi_level_with_spin_orbit_per_eV_per_atom": 0.29, "dimensions_of_bonding": 3, "is_polar": false, "nearest_neighbours_Å": {"Cu–Cu": 2.56, "Cu–Au": 2.63, "Ca–Au": 2.99}, "neighbours": {"Ca": "8 Au (2 at 2.99, 2 at 3.02 and 4 at 3.05 Å) and 12 Cu (4 at 3.33 and 8 at 3.39 Å)", "Cu1": "4 Cu at 2.56 Å, 6 Au (2 at 2.68 and 4 at 2.72 Å) and 2 Ca at 3.33 Å [distorted icosahedron]", "Cu2": "4 Cu (2 at 2.56 and 2 at 2.57 Å), 6 Au (2 at 2.63, 2 at 2.67 and 2 at 2.69 Å) and 2 Ca at 3.39 Å [icosahedron]", "Au1": "6 Cu (4 at 2.69 and 2 at 2.72 Å), 7 Au (1 at 2.80, 2 at 2.92 and 4 at 3.27 Å) and 1 Ca at 3.02 Å", "Au2": "6 Cu (4 at 2.63 and 2 at 2.68 Å), 5 Au (2 at 2.92, 2 at 3.14 and 1 at 3.29 Å) and 2 Ca at 3.05 Å", "Au3": "6 Cu (4 at 2.67 and 2 at 2.72 Å), 7 Au (1 at 2.91, 2 at 3.14 and 4 at 3.27 Å) and 1 Ca at 2.99 Å"}, "lowest_mixture_of_other_formulas": [{"formula": "Cu3Au", "space_group": "Pm-3m", "share_of_atoms": 0.551, "formation_energy_eV_per_atom": -0.041, "structure_is_from": "the Materials Project"}, {"formula": "Ca2Au7", "space_group": "Cmcm", "share_of_atoms": 0.291, "formation_energy_eV_per_atom": -0.571, "structure_is_by_analogy": true}, {"formula": "CaCu4Au8", "space_group": "I4/mmm", "share_of_atoms": 0.158, "formation_energy_eV_per_atom": -0.246, "structure_is_from": "OQMD"}], "energy_above_that_mixture_meV_per_atom": 3}, "notes_on_the_results": {"notes": ["The relaxed crystal is itself among the listed phases, one from Alexandria.", "No lower state came from starting with parallel spins."]}, "run_times": {"relaxation_and_ground_state": ["The learned potential PET-MAD, first guess at the structure, which DFT may not use (13 atoms): 14 s on 4 vCPUs (AMD EPYC).", "r²SCAN single point, 4 runs (13 atoms): from 14 s (160 k-points, light settings) to 25 s (160 k-points, spin-polarised, light settings) on 4 vCPUs, summing to 85 s.", "r²SCAN single point (13 atoms, 500 k-points): 14 s on 16 vCPUs (Intel Xeon).", "r²SCAN relaxation (13 atoms, 180 k-points, 5 steps): 14 s on 16 vCPUs (AMD EPYC).", "r²SCAN single point with band energies (13 atoms, 256 k-points, bands at 228 k-points): 37 s on 16 vCPUs (AMD EPYC).", "r²SCAN single point with density of states (13 atoms, 144 k-points, 1,152-point k-mesh for the density of states): 16 s on 16 vCPUs (AMD EPYC).", "r²SCAN+SOC single point with density of states (13 atoms, 144 k-points, 1,152-point k-mesh for the density of states): 58 s on 16 vCPUs (AMD EPYC).", "Together these used 44 vCPU-minutes."]}}